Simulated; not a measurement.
{"title": "On FeCl₂(10-14), one Fe atom takes 1 TMEDA", "sort": "ligand addition", "process": "A model of a step in thermal atomic layer etching. Materials and reagents are varied systematically, so this pair needn't be a known or workable etch.", "surface": "FeCl₂(10-14). The reacting atom is one of the top Fe atoms, chosen for its low coordination. It starts with 5 Cl as neighbours, of which no Cl is terminal.", "notation": "Each energy is that of its equation's right side less the left, so it's negative where energy is released. What isn't in square brackets is a gas. TMEDA is tetramethylethylenediamine.", "series": [{"series": "On chlorides, heavier halides and chlorinated surfaces, a metal atom takes 1 TMEDA", "what_changes": "the surface", "here": "FeCl₂(10-14)"}, {"series": "On the (10-14) face of a dichloride of the CdCl₂ type, a metal atom takes 1 TMEDA", "what_changes": "the compound", "here": "FeCl₂"}, {"series": "On FeCl₂(10-14), one Fe atom takes 1 of a neutral base", "what_changes": "the ligand", "here": "TMEDA"}], "method": {"slab": "The slab was cut from the crystal, at r²SCAN+rVV10's lattice, as a stoichiometric and nonpolar one whose ending the learned potential PET-MAD chose. Both its sides were relaxed in r²SCAN+rVV10 before its lowest atoms were held. Its ions start in high spin, all parallel. The searches for lower electronic states keep that order, and no Hubbard U is used. For this record DFT relaxed all but the 18 held atoms of the slab's 72 (Fe₂₄Cl₄₈), in a periodic cell of 12.71 by 12.71 Å at 68° (1.50 nm²) that is 27.5 Å high.", "dft": "Plane-wave PAW DFT in our DFT code, with a cutoff of 570 eV (around which the plane waves fade out), the Γ point alone, Gaussian smearing of 0.02 eV and a dipole correction. Each gas is one molecule in a box, at the same cutoff. Structures were converged on r²SCAN+rVV10's own forces, to 0.03 eV/Å unless a doubt says otherwise, by our optimiser, in which a learned potential only chooses the next point. Each energy is then a single point with a search for lower electronic states, magnetic ones included. The values in HSE06-D3(BJ), rev-vdW-DF2 and RPBE are such single points on r²SCAN+rVV10's structures, and not those methods' own minima or saddles. RPBE has no dispersion term, so can put a state that dispersion binds, as it does a large adsorbed molecule, far too high.", "search": "Each changed surface was searched with the potential PET-MAD-S 1.6, learned from r²SCAN without spin, with D3(BJ) added, in 144 to 480 relaxations from random starts, short hot dynamics, ligands placed anew and hops of anions. That potential was shown Mg in place of Fe, and Zn for the reacting atom. The lowest forms were then annealed and ranked again by a second learned potential, for further starts. Only forms in which every ligand is whole and bonded to the reacting atom, and no other metal atom has moved by over 1.6 Å, were counted. Those counts include a deeper search, from new starts and with more moves of anions, for the surface without its Fe atom and 2 Cl. The vacancy was also searched without the limit on moves, which gained 0.1 eV at most. Molecules' shapes and spins were searched with the learned potential OrbMol-v2. DFT relaxed the lowest one or few of each, and its own lowest is given. A lower form may exist.", "crystal": "The bulk crystal is FeCl₂ in the space group C2/m, relaxed in r²SCAN+rVV10, with a 7×7×7 mesh of k-points. It starts as a ferromagnet, and its largest moment in μB ends at 3.7 in HSE06-D3(BJ), 3.6 in RPBE, 3.5 in rev-vdW-DF2 and 3.6 in r²SCAN+rVV10."}, "known_errors": ["This sort of step hasn't been checked against measurements on surfaces.", "A search with twice the effort and another seed led DFT to a form of one of the changed surfaces over 0.1 eV lower in 11 of 46 repeated cases (by up to 1.33 eV). Those repeats were made without any deeper search. On halides, slabs with 1.5 to 2.1 times the atoms changed 12 cases' energies by 0.076 eV on average (2.1% of their mean size), and by at most 0.22. VASP, on the same structures and where it found the same total moments, changed 26 cases' energies by 0.035 eV on average (1.3% of their mean size), and by at most 0.18. A finer k-mesh changed 24 cases' energies by 0.007 eV on average (0.2% of their mean size), and by at most 0.08.", "With two or more ligands on the atom, one search alone can miss a far lower form. ", "Molecules and crystals passed our check of the changes between like cases, against measured or tabulated enthalpies, which include the vibrations that these energies lack. r²SCAN+rVV10's mean errors, with their shares of the enthalpies' mean size, were 0.17 eV (5%) for 19 sublimations of halides, 0.10 eV (9%) for 13 gaseous dimers and adducts, 0.31 eV (33%) for 9 gas reactions that each exchange two to four F for Cl (half of it from InF₃ alone) and 0.33 eV (35%) for 4 reactions that form gaseous acetylacetonates. In the first two groups its values mostly lie above the enthalpies. On r²SCAN+rVV10's structures the four shares were 4, 8, 50 and 52% in HSE06-D3(BJ); 11, 10, 39 and 46% in rev-vdW-DF2; 43, 42, 41 and 53% in RPBE; 4, 5, 35 and 24% in ωB97M-V.", "Energies are electronic ones, extrapolated to no smearing, with no zero-point, thermal or entropy terms and no spin–orbit coupling. They hold for this slab and coverage, and the slab's size wasn't varied for this case.", "These are differences between minima. No barrier was calculated, nor any decomposition of the ligands, and each gas is the one written molecule, though some would condense or form larger ones."], "doubts": ["Some of these results are doubtful; see the notes after them."], "values": [{"quantity": "energy to take up the last ligand", "definition": "[the starting surface] + TMEDA → [the surface with 1 TMEDA on its Fe atom]", "eV": {"r²SCAN+rVV10": -1.61, "HSE06-D3(BJ)": -1.59, "rev-vdW-DF2": -1.3, "RPBE": 0.1}, "agreement": "The 3 methods with dispersion agree on the sign, and span 0.31 eV, or 19% of r²SCAN+rVV10's value. RPBE, without dispersion, has the opposite sign to r²SCAN+rVV10."}, {"quantity": "energy for the atom to leave with its ligands", "definition": "[the surface with 1 TMEDA on its Fe atom] → [the surface without its Fe atom and 2 Cl] + FeCl₂(TMEDA)", "eV": {"r²SCAN+rVV10": 1.74, "HSE06-D3(BJ)": 2.96, "rev-vdW-DF2": 0.78, "RPBE": -1.24}, "agreement": "The 3 methods with dispersion agree on the sign, and span 2.18 eV, or 125% of r²SCAN+rVV10's value. RPBE, without dispersion, has the opposite sign to r²SCAN+rVV10."}, {"quantity": "energy for the atom to leave as its plain halide", "definition": "[the starting surface] → [the surface without its Fe atom and 2 Cl] + FeCl₂", "eV": {"r²SCAN+rVV10": 2.41, "HSE06-D3(BJ)": 3.52, "rev-vdW-DF2": 1.51, "RPBE": 0.19}, "agreement": "The 3 methods with dispersion agree on the sign, and span 2.01 eV, or 83% of r²SCAN+rVV10's value. RPBE, without dispersion, has the same sign as r²SCAN+rVV10."}, {"quantity": "energy of the whole removal from this site", "definition": "[the starting surface] + TMEDA → [the surface without its Fe atom and 2 Cl] + FeCl₂(TMEDA)", "eV": {"r²SCAN+rVV10": 0.13, "HSE06-D3(BJ)": 1.37, "rev-vdW-DF2": -0.53, "RPBE": -1.13}, "agreement": "The 3 methods with dispersion disagree on the sign, and span 1.90 eV, at least twice the size of r²SCAN+rVV10's value. RPBE, without dispersion, has the opposite sign to r²SCAN+rVV10."}, {"quantity": "energy of the whole removal from the bulk crystal", "definition": "[one Fe atom's share of the bulk crystal] + TMEDA → FeCl₂(TMEDA)", "eV": {"r²SCAN+rVV10": -0.13, "HSE06-D3(BJ)": 0.08, "rev-vdW-DF2": -0.16, "RPBE": -0.64}, "agreement": "The 3 methods with dispersion disagree on the sign, and span 0.24 eV, or 185% of r²SCAN+rVV10's value. RPBE, without dispersion, has the same sign as r²SCAN+rVV10."}], "notes": ["In RPBE and rev-vdW-DF2 a slab has next to no gap where r²SCAN+rVV10 gives it one, so those values are less sure.", "HSE06-D3(BJ)'s values are less sure, since the program warned of the starting surface, the surface with 1 TMEDA on its Fe atom and the surface without its Fe atom and 2 Cl (dispersion reference change).", "D3's coefficients for Fe switch near these structures, by a step of about 0.16 eV for each such atom, so HSE06-D3(BJ)'s values, and any that build on them, are less sure."], "states": {"about": "All of these are r²SCAN+rVV10's, unless a key names another method. An atom's number is its place in the cell, and a bonded neighbour is any atom within about 1.3 times the sum of the covalent radii. Atoms' moments are Hirshfeld's. A slab's gap and edges are those of the whole thin slab at its k-points, surface states and underside included, so they aren't the material's own. Where a molecule has no bound empty level, its LUMO is a state of its box. The dipole is the whole cell's, and is positive where its positive end is on top. Numbers differ from state to state. Positions are those of the reacting atom, its ligands and their bonded neighbours, or of the atoms around a vacancy, with the vacuum along +z.", "each": [{"state": "the starting surface", "formula": "Fe₂₄Cl₄₈", "bonded_neighbours_Å": {"Fe22": "Cl62 2.31, Cl58 2.39, Cl61 2.39, Cl59 2.41, Cl60 2.60"}, "bonds_that_tie_it_to_the_surface_Å": {"Fe22": [2.31, 2.39, 2.39, 2.41, 2.6]}, "bader_charges_e": {"Fe22": 1.3}, "moments_muB": {"cell": 96.0, "Fe22": 3.62, "sizes on the other Fe": "3.60 to 3.62"}, "gap_eV": {"r²SCAN+rVV10": 0.73, "HSE06-D3(BJ)": 3.29}, "band_edges_from_the_vacuum_eV": {"r²SCAN+rVV10": {"highest_filled": -5.53, "lowest_empty": -4.8}, "HSE06-D3(BJ)": {"highest_filled": -7.01, "lowest_empty": -3.72}}, "dipole_e_Å": 0.0, "positions_Å": "Fe22 0.01 0.09 13.73; Cl58 -0.02 -0.10 11.35; Cl59 2.34 -0.48 13.88; Cl60 -0.56 -2.44 13.88; Cl61 0.69 2.32 14.27; Cl62 -2.22 0.36 14.27"}, {"state": "the surface with 1 TMEDA on its Fe atom", "formula": "Fe₂₄C₆H₁₆N₂Cl₄₈", "other_starts_relaxed_by_dft_lie_higher_by_eV": [0.0, 0.0, 0.08], "bonded_neighbours_Å": {"Fe22": "N73 2.29, Cl62 2.33, Cl61 2.47, Cl59 2.50, Cl60 2.54, Cl58 2.65"}, "bonds_that_tie_it_to_the_surface_Å": {"Fe22": [2.33, 2.47, 2.5, 2.54, 2.65]}, "ligands'_bonds_to_metal_atoms_Å": ["TMEDA: N73–Fe22 2.29, N78–Fe14 2.26"], "rise_from_its_starting_place_Å": 0.43, "bader_charges_e": {"Fe22": 1.32, "N73": -1.03, "N78": -1.04, "sum over the ligands": 0.17}, "moments_muB": {"cell": 96.0, "Fe22": 3.62, "sizes on the other Fe": "3.60 to 3.63"}, "gap_eV": {"r²SCAN+rVV10": 0.58, "HSE06-D3(BJ)": 3.18}, "band_edges_from_the_vacuum_eV": {"r²SCAN+rVV10": {"highest_filled": -3.93, "lowest_empty": -3.35}, "HSE06-D3(BJ)": {"highest_filled": -5.44, "lowest_empty": -2.26}}, "dipole_e_Å": 1.21, "positions_Å": "Fe14 -2.83 -2.09 14.17; Fe22 0.01 -0.02 14.16; Cl58 -0.01 -0.10 11.52; Cl59 2.44 -0.45 13.79; Cl60 -0.41 -2.51 13.92; Cl61 0.70 2.35 14.16; Cl62 -2.30 0.29 14.20; N73 0.15 -0.07 16.45; C74 -0.45 1.13 17.05; C75 1.58 -0.08 16.81; C76 -0.43 -1.31 17.04; C77 -1.96 -1.38 17.11; N78 -2.61 -2.50 16.38; C79 -1.95 -3.79 16.70; C80 -3.99 -2.58 16.92; H81 0.14 2.00 16.77; H82 -1.46 1.29 16.67; H83 -0.47 1.04 18.14; H84 2.06 -0.99 16.45; H85 1.69 -0.02 17.91; H86 2.07 0.78 16.37; H87 -0.04 -1.38 18.07; H88 -0.01 -2.15 16.49; H89 -2.24 -1.48 18.17; H90 -2.41 -0.47 16.74; H91 -1.80 -3.88 17.78; H92 -2.58 -4.61 16.35; H93 -0.99 -3.88 16.19; H94 -4.54 -3.37 16.40; H95 -3.96 -2.82 17.99; H96 -4.50 -1.64 16.76"}, {"state": "TMEDA", "formula": "C₆H₁₆N₂", "bader_charges_e": {"N6": -1.03}}, {"state": "the surface without its Fe atom and 2 Cl", "formula": "Fe₂₃Cl₄₆", "other_starts_relaxed_by_dft_lie_higher_by_eV": [0.99], "bonded_neighbours_Å": {"Cl57": "Fe23 2.36, Fe22 2.37", "Cl58": "Fe21 2.25, Fe22 2.45", "Cl59": "Fe14 2.23, Fe23 2.47", "Fe22": "Cl57 2.37, Cl58 2.45, Cl51 2.47, Cl47 2.47, Cl56 2.51, Cl45 2.57", "Fe23": "Cl57 2.36, Cl54 2.46, Cl51 2.47, Cl59 2.47, Cl43 2.53, Cl49 2.56", "Fe21": "Cl58 2.25, Cl63 2.27, Cl56 2.31, Cl55 2.32", "Fe14": "Cl59 2.23, Cl60 2.28, Cl43 2.31, Cl44 2.35"}, "moments_muB": {"cell": 92.0, "sizes on the other Fe": "3.52 to 3.66"}, "gap_eV": {"r²SCAN+rVV10": 0.65, "HSE06-D3(BJ)": 3.09}, "dipole_e_Å": 0.1, "positions_Å": "Fe14 1.84 9.20 13.54; Fe21 8.32 13.50 13.52; Fe22 7.15 11.31 11.53; Fe23 4.30 9.38 11.49; Cl57 4.81 11.68 11.45; Cl58 7.26 11.57 13.97; Cl59 4.03 9.35 13.95"}, {"state": "FeCl₂(TMEDA)", "formula": "FeC₆H₁₆N₂Cl₂", "bonded_neighbours_Å": {"Fe1": "N9 2.20, N4 2.20, Cl2 2.20, Cl3 2.20"}, "bader_charges_e": {"Fe1": 1.23, "Cl2": -0.7, "Cl3": -0.7, "N4": -1.06, "N9": -1.06}, "moments_muB": {"molecule": 4.0, "Fe1": 3.52, "Cl2": 0.17, "Cl3": 0.17}, "homo_lumo_gap_eV": {"r²SCAN+rVV10": 1.65, "HSE06-D3(BJ)": 4.36}, "positions_Å": "Fe1 7.98 9.76 9.56; Cl2 6.44 8.65 8.44; Cl3 8.03 11.62 10.71; N4 9.77 9.70 8.29; C5 10.55 10.94 8.48; C6 9.43 9.57 6.87; C7 10.54 8.52 8.74; C8 10.51 8.40 10.25; N9 9.12 8.30 10.74; C10 8.58 6.95 10.53; C11 9.07 8.62 12.18; H12 10.81 11.07 9.53; H13 9.94 11.79 8.18; H14 11.47 10.91 7.88; H15 8.80 8.69 6.73; H16 10.33 9.49 6.25; H17 8.86 10.44 6.56; H18 10.09 7.64 8.28; H19 11.58 8.58 8.39; H20 11.10 7.53 10.57; H21 10.95 9.29 10.71; H22 7.55 6.92 10.87; H23 9.17 6.21 11.09; H24 8.58 6.70 9.47; H25 8.04 8.55 12.52; H26 9.41 9.64 12.34; H27 9.69 7.92 12.75"}, {"state": "FeCl₂", "formula": "FeCl₂", "bonded_neighbours_Å": {"Fe1": "Cl2 2.11, Cl3 2.11"}, "bader_charges_e": {"Fe1": 1.21, "Cl3": -0.6}, "moments_muB": {"molecule": 4.0, "Fe1": 3.66, "Cl2": 0.17, "Cl3": 0.17}}]}, "notes_on_the_results": {"doubts": ["In the surface without its Fe atom and 2 Cl two Fe atoms are only 2.65 Å apart, against 3.41 at the start, so they may have bonded.", "Against the bulk crystal the vacancy costs 0.25 eV in r²SCAN+rVV10 but 1.29 in HSE06-D3(BJ), so its form may be peculiar to the former."]}, "run_times": ["r²SCAN+rVV10 relaxation in our DFT code, with the learned potential PET-MAD choosing the steps, 9 runs (69 to 96 atoms): 390 to 9,222 s each on 16 vCPUs (AMD EPYC, Intel Xeon).", "r²SCAN+rVV10 single point in our DFT code, with a search for lower electronic states, 9 runs (69 to 96 atoms): 267 to 2,941 s each on 16 vCPUs (AMD EPYC, AMD EPYC 9755, Intel Xeon, Intel Xeon 6975P-C, Intel Xeon Platinum 8259CL).", "search for low forms with the learned potential PET-MAD and D3(BJ), 5 runs (69 to 96 atoms): 476 to 1,119 s each on 16 vCPUs (AMD EPYC, Intel Xeon).", "search for low forms with the learned potential PET-MAD and D3(BJ) (72 atoms): 801 s on 32 vCPUs (Intel Xeon).", "rev-vdW-DF2 single point in our DFT code, with a search for lower electronic states, 4 runs (69 to 96 atoms): 114 to 634 s each on 16 vCPUs (AMD EPYC, Intel Xeon).", "RPBE single point in our DFT code, with a search for lower electronic states, 4 runs (69 to 96 atoms): 156 to 650 s each on 16 vCPUs (AMD EPYC, Intel Xeon).", "HSE06-D3(BJ) single point in our DFT code, with a search for lower electronic states, 3 runs (69 to 72 atoms): 55 to 69 s each on one H200.", "anneals by molecular dynamics, and relaxations with a learned potential, and not DFT, 3 runs (69 to 96 atoms): 86 to 119 s each on one shared H100.", "HSE06-D3(BJ) single point in our DFT code, with a search for lower electronic states (96 atoms): 106 s on one H100.", "search for a molecule's low forms with the learned potential OrbMol-v2, 3 runs (3 to 27 atoms): 28 to 225 s each on 8 vCPUs (AMD EPYC).", "r²SCAN+rVV10 relaxation of a molecule in our DFT code, with the learned potential OrbMol-v2 choosing the steps, 3 runs (3 to 27 atoms): 31 to 337 s each on 16 vCPUs (AMD EPYC).", "r²SCAN+rVV10 single point of a molecule in our DFT code, with a search for lower electronic states, 2 runs (3 to 24 atoms): 62 to 71 s each on 8 vCPUs (AMD EPYC).", "rev-vdW-DF2 single point of a molecule in our DFT code, with a search for lower electronic states, 2 runs (3 to 24 atoms): 32 to 40 s each on 8 vCPUs (AMD EPYC).", "RPBE single point of a molecule in our DFT code, with a search for lower electronic states, 2 runs (3 to 24 atoms): 18 s each on 8 vCPUs (AMD EPYC).", "HSE06-D3(BJ) single point of a molecule in our DFT code, with a search for lower electronic states, 2 runs (3 to 24 atoms): 13 to 14 s each on one H200.", "ωB97M-V single point of a molecule in our DFT code, with a search for lower electronic states (24 atoms): 26 s on one H200.", "r²SCAN+rVV10 single point of a molecule in our DFT code, with a search for lower electronic states (27 atoms): 142 s on 16 vCPUs (AMD EPYC).", "rev-vdW-DF2 single point of a molecule in our DFT code, with a search for lower electronic states (27 atoms): 197 s on 16 vCPUs (Intel Xeon).", "RPBE single point of a molecule in our DFT code, with a search for lower electronic states (27 atoms): 65 s on 16 vCPUs (AMD EPYC).", "HSE06-D3(BJ) single point of a molecule in our DFT code, with a search for lower electronic states (27 atoms): 27 s on one H100.", "ωB97M-V single point of a molecule in our DFT code, with a search for lower electronic states, 2 runs (3 to 27 atoms): 23 to 50 s each on one H100.", "r²SCAN+rVV10 single point of the bulk crystal in our DFT code, with a search for lower electronic states (3 atoms): 26 s on 16 vCPUs (AMD EPYC).", "rev-vdW-DF2 single point of the bulk crystal in our DFT code, with a search for lower electronic states (3 atoms): 12 s on 16 vCPUs (AMD EPYC).", "RPBE single point of the bulk crystal in our DFT code, with a search for lower electronic states (3 atoms): 18 s on 16 vCPUs (AMD EPYC).", "HSE06-D3(BJ) single point of the bulk crystal in our DFT code, with a search for lower electronic states (3 atoms): 410 s on 16 vCPUs (AMD EPYC)."]}